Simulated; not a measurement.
{"formula": "KLi2SnF8", "space_group": "P-1", "property": "electric field gradients and quadrupole couplings", "method": {"name": "r²SCAN", "program": "dft", "known_error": "In our tests on 74 crystals, none a known magnet or with a U, 83 quadrupole couplings lay typically 10% from the measured ones, but small ones can be far off, and in four salts with nearly degenerate d orbitals Fe's Mössbauer splittings were mostly 1.6 to 3 times too large."}, "notes": ["The gradients are for atoms at rest. Vzz is the tensor's principal value of largest size. A coupling is the size of eQVzz/h, for the isotope's tabulated quadrupole moment Q (Stone, IAEA, INDC(NDS)-0833, 2021). A site's number counts its element's sites in the structure's order.", "Spin–orbit coupling is left out, which can move the gradients at and beside Sn. In our tests it moved some heavy elements' by next to nothing, and Bi's in Bi₂Se₃ by over half.", "The gradients are those of the magnetic state, whose order, uneven filling of the orbitals or slight distortion can give a site a gradient or an asymmetry that the structure's symmetry forbids. Where it makes a site's atoms differ, the largest is given. An NQR line leaves out the hyperfine field of that order, which would split it.", "The remaining notes are on the crystal's structure and ground state.", "Where the moments lie on non-metals, the gap in r²SCAN can be far narrower than a hybrid functional's.", "r²SCAN can choose the wrong magnetic order, or give one to a crystal that really has none."], "caution": "The crystal's structure or ground state is in some doubt; see the notes after the results.", "values": {"sites": {"K": {"Vzz_1e21_V_per_m2": 1.81, "asymmetry": 0.68, "isotope": "39K", "quadrupole_coupling_size_MHz": 2.64, "highest_NQR_line_MHz": 1.42}, "Li": {"Vzz_1e21_V_per_m2": 0.156, "asymmetry": 0.24, "Vzz_axis": "at 88° to its shortest bond (to F)", "isotope": "7Li", "quadrupole_coupling_size_MHz": 0.151, "highest_NQR_line_MHz": 0.076}, "Sn": {"Vzz_1e21_V_per_m2": -3.27, "asymmetry": 0.59}, "F1": {"Vzz_1e21_V_per_m2": 11.4, "asymmetry": 0.09}, "F2": {"Vzz_1e21_V_per_m2": 11.1, "asymmetry": 0.13}, "F3": {"Vzz_1e21_V_per_m2": 11.0, "asymmetry": 0.32}, "F4": {"Vzz_1e21_V_per_m2": 25.2, "asymmetry": 0.09}}}, "structure": {"cell": {"a": 4.688, "b": 4.688, "c": 7.558, "alpha": 92.34, "beta": 92.19, "gamma": 91.71}, "sites": [["K", "1a", 0, 0, 0], ["Li", "2i", 0.4765, 0.5065, 0.304], ["Sn", "1b", 0, 0, 0.5], ["F", "2i", 0.2169, 0.177, 0.3137], ["F", "2i", 0.2227, 0.2022, 0.6963], ["F", "2i", 0.2777, 0.6891, 0.5035], ["F", "2i", 0.33, 0.5513, 0.0625]], "relaxed_in": "r²SCAN", "starting_structure": "a calculated one from the Alexandria database"}, "ground_state": {"method": "r²SCAN", "program": "dft", "energy_above_hull_meV_per_atom": 50, "magnetic_order": "ferromagnetic", "kind_of_order_is_decided_in_this_method": false}, "notes_on_the_results": {"notes": ["The remaining notes are on the crystal's structure and ground state.", "The magnetic order is undecided, since the lowest states are too close to rank with confidence.", "The gap depends on the order: in r²SCAN and on the same k-points, another state, with opposed spins and no net moment, has a gap that is 0.05 eV wider."]}, "run_times": {"this_property": ["r²SCAN single point with electric field gradients (12 atoms, 224 k-points, spin-polarised): 22 s on 16 vCPUs (Intel Xeon)."]}}